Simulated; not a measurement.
{"formula": "K6AgSn2", "space_group": "R-3m", "property": "magnetic ground state among collinear orders", "method": {"name": "r²SCAN", "program": "dft", "known_error": "On metals with no moment on V to Ni or in an f shell in our tests, it told rightly whether a magnet has a net moment or is an antiferromagnet in 4 of 7, gave moments to 7 of 18 that have no magnetic order, and made weak magnets' moments several times too large. Its competing phases and elements may have used any of our builds. Put on one zero, their energies agreed within 0.13 meV per atom in nine of ten, but about one magnetic run in fifty ended in another state."}, "notes": ["The moments are spins alone, and a site's is that within a sphere whose radius is about 0.4 of its atom's shortest bond.", "The values with spin–orbit coupling rest on a further run, with no atom moved and the spins started along c. All the others leave it out."], "caution": "Some of these results are doubtful; see the notes after them.", "structure": {"cell": {"a": 6.178, "c": 33.215}, "sites": [["K", "6c", 0, 0, 0.192], ["K", "6c", 0, 0, 0.3047], ["K", "6c", 0, 0, 0.4221], ["Ag", "3a", 0, 0, 0], ["Sn", "6c", 0, 0, 0.0818]], "relaxed_in": "r²SCAN", "starting_structure": "a calculated one from the Alexandria database"}, "values": {"magnetic_order": "ferromagnetic", "kind_of_order_is_decided_in_this_method": false, "net_moment_μB_per_formula_unit": 0.92, "magnetisation_T": 0.029, "site_moments_μB": {"Sn": 0.1}, "spin_polarisation_at_fermi_level_percent": -14, "whole_band_gap_of_the_insulating_spin_eV": 0.26, "with_spin_orbit": {"net_spin_moment_μB_per_formula_unit": 0.36}, "without_it_on_the_same_k_points": {"net_spin_moment_μB_per_formula_unit": 0.65}, "list_of_orders": [{"order": "parallel spins", "energy_meV_per_magnetic_atom": 0}, {"order": "no moments", "energy_meV_per_magnetic_atom": 5.9}]}, "ground_state": {"method": "r²SCAN", "program": "dft", "energy_above_hull_meV_per_atom": 13}, "notes_on_the_results": {"notes": ["By their coarse meshes of k-points, the list's energies can be several meV off.", "The polarisation is averaged over about 0.1 eV, and is negative since it favours the minority spin.", "The magnetic order is undecided, since a rougher run with opposed spins, which are slight within the atomic spheres, ended near or below parallel spins and wasn't followed up. The values are for the lowest of the other states. DFT often gives a metal weak moments that the real one lacks, so this one's may not be real.", "No state is clearly lower than this one, of those found from seven collinear starts. The list's distances and energies, per Sn, are from rougher runs with fewer k-points, on the structure relaxed from parallel spins. With the two compared states relaxed and with the full k-points, the best other state lies 14.3 meV per Sn higher. Most of the moment lies outside the spheres of the atoms that count as magnetic, so these energies aren't couplings between those atoms' spins. One rougher run, whose opposed spins are slight within the atomic spheres, ended 0.7 meV per Sn above parallel spins, and isn't counted among the other states. So parallel spins may lead by less or not at all.", "It is a half-metal, with its gap in the majority spin. The polarisation's average reaches an edge of that gap, so the polarisation isn't a half-metal's 100% in the other spin, and the crystal may only be near one.", "Its states at the Fermi level have no value with spin–orbit coupling, since the ground state and the further runs with it and without it don't all have the same net moment, which may or may not be the coupling's doing."]}}